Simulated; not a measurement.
{"formula": "MgCo4O8", "space_group": "C2/m", "property": "altermagnetism and spin splitting", "method": {"name": "r²SCAN+U (U = 2.3 eV on Co)", "program": "dft", "known_error": "Its classing of a given order agreed with a second analysis for all 137 antiferromagnets in our tests, so it is as sure as the calculated order and structure."}, "notes": ["The remaining notes are on the crystal's structure and ground state.", "In our tests on oxides, the gap in r²SCAN with a U missed measured ones by 0.5 eV on average, and was about as often too wide as too narrow.", "r²SCAN+U can choose the wrong magnetic order, or give one to a crystal that really has none.", "With a U, an order of the d orbitals can distort a crystal far more than it really does."], "values": {"is_altermagnet": false, "largest_spin_moment_within_a_sphere_μB": 1.0, "best_other_order_less_best_altermagnet_meV_per_magnetic_atom": -0.3}, "structure": {"cell": {"a": 9.672, "b": 5.593, "c": 5.794, "beta": 123.2}, "sites": [["Mg", "2a", 0, 0, 0], ["Co", "2c", 0, 0, 0.5], ["Co", "2d", 0, 0.5, 0.5], ["Co", "4f", 0.25, 0.25, 0.5], ["O", "4i", 0.2331, 0, 0.6928], ["O", "4i", 0.2616, 0, 0.2931], ["O", "8j", 0.0201, 0.2455, 0.295]], "relaxed_in": "r²SCAN+U (U = 2.3 eV on Co)", "starting_structure": "a calculated one from the Alexandria database"}, "ground_state": {"method": "r²SCAN+U", "program": "dft", "energy_above_hull_meV_per_atom": 97, "magnetic_order": "antiferromagnetic"}, "notes_on_the_results": {"notes": ["In the calculated order, spins are opposed in all of the Co3–Co3 pairs at 2.80 Å. An element's sites are numbered as they come in the structure. The real crystal's pattern can be another.", "It isn't an altermagnet, since a translation takes one spin's atoms to the other's, which makes the two spins' bands the same at every k-point. Of the orders that were searched, the best altermagnet lies within 0.5 meV per magnetic atom of it, which is too close to rank.", "The remaining notes are on the crystal's structure and ground state.", "The crystal's structure is within 0.1 Å of space group R-3m.", "The crystal's relaxation began in space group R-3m with 13 atoms in the primitive cell, and didn't keep that symmetry."]}}